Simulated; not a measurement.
{"formula": "K2SnTa6Br18", "space_group": "R-3", "property": "orbital make-up of the electronic states", "method": {"name": "r²SCAN+rVV10, with Löwdin's projections of the states", "program": "our DFT code", "known_error": "In our tests on 61 crystals, our DFT code and VASP agreed within 0.05 eV on a centre and 1 point on a share nine times in ten, but another choice of orbitals often changes a share by 10 to 60% of itself, and typically moves a centre by 0.1 eV, or by 0.3 for an early metal's d and 0.7 for a metal's p."}, "notes": ["Our DFT code projects the states on free atoms' orbitals, made orthogonal by Löwdin's method, and our own script averages over energy, so counts and shares are approximate.", "A shell's centre is the mean energy of the middle 80% of its filled states, over all its element's atoms, and its marks are the means around their 10% and 90% points. Its count includes its share of the bonds, so a formally empty shell has one too.", "Energies are from the valence-band top, and states are counted down to −17 eV. A shell may have gaps between its marks, so its centre is a mean and needn't be a level. Weight in a distant band can pull a mark far out, and the centre too.", "The shares of the highest filled and the lowest empty state are means over any states that are degenerate with them. Those within 0.3 eV can differ, since a flatter band nearby can outweigh that state.", "The rest of the states lies in shells that aren't named, such as most elements' outer s, or in no orbital, as between the atoms. Most metals' empty p shells aren't projected on, so their neighbours' counts and shares take in part of that weight.", "These states are calculated without spin–orbit coupling, which would split Br 4p, Sn 5p and Ta 5d.", "The remaining notes are on the crystal's structure and ground state.", "The gap of a halide in r²SCAN+rVV10 is typically 25 to 35% too narrow, by our tests."], "values": {"filled_shells": {"K 3p": {"electrons_per_atom": 6.0, "centre_eV": -14.33, "lower_mark_eV": -14.4, "upper_mark_eV": -14.3}, "Sn 5s": {"electrons_per_atom": 2.0, "centre_eV": -5.69, "lower_mark_eV": -7.8, "upper_mark_eV": -0.9}, "Sn 5p": {"electrons_per_atom": 1.4, "centre_eV": null, "lower_mark_eV": null, "upper_mark_eV": -2.8}, "Ta 5d": {"electrons_per_atom": 3.8, "centre_eV": -2.96, "lower_mark_eV": null, "upper_mark_eV": -0.9}, "Br 4p": {"electrons_per_atom": 5.3, "centre_eV": -3.77, "lower_mark_eV": -5.7, "upper_mark_eV": -1.9}}, "shares_within_0.3_eV_of_the_valence_band_top_percent": {"Ta 5d": 62, "Br 4p": 33, "the rest": 5}, "shares_within_0.3_eV_of_the_conduction_band_bottom_percent": {"Ta 5d": 77, "Br 4p": 18, "the rest": 5}, "shares_of_the_highest_filled_state_percent": {"Ta 5d": 61, "Br 4p": 35, "the rest": 4}, "shares_of_the_lowest_empty_state_percent": {"Ta 5d": 73, "Br 4p": 22, "the rest": 5}}, "structure": {"cell": {"a": 9.733, "c": 26.965}, "sites": [["K", "6c", 0, 0, 0.2787], ["Sn", "3a", 0, 0, 0], ["Ta", "18f", 0.0296, 0.1851, 0.5438], ["Br", "18f", 0.0366, 0.2295, 0.39], ["Br", "18f", 0.044, 0.272, 0.9375], ["Br", "18f", 0.0648, 0.2434, 0.1663]], "relaxed_in": "r²SCAN+rVV10", "starting_structure": "a calculated one from the Open Quantum Materials Database"}, "ground_state": {"method": "r²SCAN+rVV10", "program": "our DFT code", "energy_above_hull_meV_per_atom": 0, "magnetic_order": "none"}, "notes_on_the_results": {"notes": ["Part of Sn 5p lies far down, among the s bands, which pull its lower mark down to −15.1 eV, and can pull its centre too, which comes out at −5.05 eV, so neither is given as a value.", "Part of Ta 5d lies far down, among the s bands, which pull its lower mark down to −7.8 eV, so that isn't given as a value.", "The highest energy at which K 3p holds most of the states is −14.24 eV, and the next band begins 6.95 eV above that."]}, "run_times": {"this_property": ["Our DFT code, r²SCAN+rVV10 single point with density of states (27 atoms, 3×3×3 k-mesh, 7×7×7 k-mesh for the density of states): 35 s on 16 vCPUs (AMD EPYC)."]}}